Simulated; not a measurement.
{"title": "Diffusion of Ir through Ti₂AlN, by Al vacancies", "series": ["Guests in Ti₂AlN, on the Al site", "Ir in conducting nitrides, on a metal's site"], "method": "Plane-wave PAW DFT in our DFT code, in a neutral periodic cell of the ideal crystal, of fixed size, at 0 K, with no zero-point energy or spin–orbit coupling. The learned potential PET-OMat-S 1.0 proposed starting structures, and gives none of the values. r²SCAN relaxed them with quicker settings: a 2×2×2 k-mesh, a smearing of 0.2 eV, coarser grids, larger cores for a host's late metals, and plane waves that fade out around 390 eV. r²SCAN's energies are single points at those structures, on a 6×6×5 mesh (interpolated from a coarser one) with that cutoff at 570 eV and a search for lower electronic and magnetic states, and are extrapolated from a smearing of 0.1 eV to none. PBEsol, RPBE and optB86b-vdW gave single points on the coarse mesh, with spin only where r²SCAN has moments and with those structures stretched to each one's own lattice, and take r²SCAN's correction for the mesh.", "search": "The potential found 10 forms and tried 46 paths between them. r²SCAN then made 9 relaxations, screened the saddles that could matter by single points, and made 3 climbing-image elastic bands, from bent starts. No saddle's vibrations were calculated. The search allows one vacancy, within 5.9 Å of the guest, and at most one host atom on a wrong site, so it leaves out clusters of vacancies. This is diffusion through the perfect lattice, while in a real film grain boundaries are often much faster.", "definitions": "The migration barrier is the highest saddle of the lowest path found on which the guest can travel without end, over the defect's lowest form. The pair has to travel as a whole, so the vacancy must also get round the guest, or leave it and come back. A binding energy is positive where the two attract. The activation energies are the highest saddle over the lone guest on its site, with and without the cost of making the vacancy, and hold at low temperature while few guests are paired. But where a vacancy costs less than the binding energy, most guests on these sites are paired in equilibrium, so the one with equilibrium vacancies counts from the pair, and equals the migration barrier. Clusters aren't allowed for. A guest that prefers another sort of site has to pay that difference too. A removed host atom joins its own pure element (hexagonal close-packed Ti; face-centred cubic Al; N₂ gas), so energies for different sites aren't for one equilibrium. A relaxation volume is by how much the defect would swell the crystal at a fixed shape (which the bulk modulus also assumes), and directions are on the conventional cell's three axes.", "known_errors": "Against measurements, the main method's activation energies with equilibrium vacancies, taken at a pure element's chemical potential or midway between the two and not at these records' narrower limits, were 51% off on average (2.25 eV, and at worst 101% too high, for Mo in MoSi₂) for 10 cases in TiC, ZrC, NbC, NiAl, MoSi₂, TiSi₂, CoSi₂ and TiN, and 9 were too high. That misses our mark for the values. The other functionals erred alike. The cell's size and the search's limits explain a part. The rest, which wasn't tested, is probably that real samples are off stoichiometry, and diffuse by clusters of defects or along boundaries. So diffusion in a real film may be many decades faster. The barrier wasn't checked apart from the other terms. In tests, a final mesh 1.6 times as dense moved 9 barriers by 0.01 eV on average (0.4% of their size, and 0.03 eV at most), and 21 vacancies' formation energies by 0.03 eV on average (1.4% of their size, and 0.13 eV at most). Cells of twice the size moved 14 barriers by 0.09 eV on average (3.0% of their size, and 0.39 eV at most), and 12 vacancies' formation energies by 0.07 eV on average (2.3% of their size, and 0.29 eV at most). VASP in our DFT code's place moved 7 barriers by 0.01 eV on average (0.3% of their size, and 0.02 eV at most), and 4 vacancies' formation energies by 0.01 eV on average (0.3% of their size, and 0.02 eV at most). The search can miss a lower path or form. Of 53 routes that a test searched again, twice as hard and with other potentials, 4 ended with a saddle or a resting form over 0.1 eV lower, and 2 with one that much higher, by up to 23% of the barrier. Binding energies are less sure in proportion. The denser mesh moved 7 of them by 0.03 eV on average (9% of their size, and 0.06 eV at most), and the larger cells moved 10 by 0.04 eV (10%, and 0.14 eV at most).", "host": {"name": "Ti₂AlN", "structure": "layered MAX phase", "space_group": "P6_3/mmc (194)", "r²SCAN lattice constants, Å": [2.977, 2.977, 13.621], "r²SCAN bulk modulus, GPa": 167, "supercell": "128 sites, at least 11.91 Å from their images", "formation energy, eV per atom": {"r²SCAN": -1.3, "PBEsol": -1.29, "RPBE": -1.07, "optB86b-vdW": -1.28}, "r²SCAN mean Bader charges, e": {"Ti": 1.36, "Al": -0.84, "N": -1.88}}, "values": {"migration barrier, eV": {"r²SCAN": 0.97, "PBEsol": 0.91, "RPBE": 0.82, "optB86b-vdW": 0.84}, "vacancy's formation energy, eV": {"against pure Al": {"r²SCAN": 3.28, "PBEsol": 3.17, "RPBE": 2.95, "optB86b-vdW": 3.13}}, "activation energy with equilibrium vacancies, eV": {"against pure Al": {"r²SCAN": 4.15, "PBEsol": 4.06, "RPBE": 3.73, "optB86b-vdW": 3.94}}, "binding energy of the lowest pair, eV": {"r²SCAN": 0.1, "PBEsol": 0.02, "RPBE": 0.03, "optB86b-vdW": 0.03}, "activation energy at a fixed concentration of vacancies, eV": {"r²SCAN": 0.88, "PBEsol": 0.89, "RPBE": 0.79, "optB86b-vdW": 0.81}, "r²SCAN binding energy of a pair 5.16 Å apart, eV": 0.02, "the path's highest hop that moves the guest": {"in which": "the guest moves 3.16 Å", "its top over the lowest pair, eV": {"r²SCAN": 0.97, "PBEsol": 0.91, "RPBE": 0.81, "optB86b-vdW": 0.84}}, "directions": "That barrier is for travel within the (0 0 1) plane or any equivalent. No way in all three dimensions was established. A vacancy that goes further than 5.9 Å from the guest wasn't tried, and might open more directions at that barrier.", "agreement": "r²SCAN, PBEsol, RPBE and optB86b-vdW put the migration barrier from 0.82 to 0.97 eV, a spread of 15% of r²SCAN's value."}, "rates": {"about": "Each is log₁₀ of a rate in s⁻¹, as ν exp(−E/kT) with that functional's energy. ν is 1.6 THz, the frequency in a sine-shaped well of the limiting hop's r²SCAN height, length and mass. That leaves out the entropy and the number of equivalent hops, which can add two or more decades, and an error of 0.1 eV is 0.75 decades at 400 °C.", "one pair's passages over the highest saddle": {"100 °C": {"r²SCAN": -1.0, "PBEsol": -0.0, "RPBE": 1.2, "optB86b-vdW": 0.9}, "400 °C": {"r²SCAN": 4.9, "PBEsol": 5.4, "RPBE": 6.1, "optB86b-vdW": 5.9}, "800 °C": {"r²SCAN": 7.6, "PBEsol": 7.9, "RPBE": 8.4, "optB86b-vdW": 8.3}}}, "the lowest form, in r²SCAN": {"form": "The guest is on a site of Al, 0.09 Å from its centre. Empty site: Al (3.1 Å from the guest).", "guest's nearest atoms' distances, Å": {"Ti": [2.77, 2.77, 2.8, 2.8, 2.83, 2.83], "Al": [2.82, 2.83, 2.84, 2.86, 2.93]}, "guest's Bader charge, e": -2.99, "guest's Bader volume, Å³": 32.0, "guest's moment, μB": 0.03, "relaxation volume, Å³": -2.9, "atoms around the guest (x y z from it, Å)": "Ti -0.03 1.62 -2.25; Ti -0.02 1.62 2.25; Ti -1.48 -0.93 -2.19; Ti -1.48 -0.93 2.19; Al 1.44 2.42 0.00; Al -1.49 2.41 0.00; Ti 1.44 -0.93 -2.25; Ti 1.45 -0.93 2.25; Al 1.25 -2.55 0.00; Al 2.86 -0.07 0.00; Al -2.93 -0.07 0.00"}, "the highest saddle, in r²SCAN": {"on a hop in which": "the guest moves 3.16 Å", "guest's nearest atoms' distances, Å": {"Al": [2.49, 2.69], "Ti": [2.51, 2.52, 3.02, 3.02, 3.03, 3.03]}, "guest's Bader charge, e": -2.65, "guest's Bader volume, Å³": 34.0, "guest's moment, μB": 0.0, "relaxation volume, Å³": -2.3, "atoms around the guest (x y z from it, Å)": "Al 2.15 -1.26 -0.01; Ti -0.97 0.56 2.25; Ti -0.96 0.56 -2.26; Al -2.33 1.34 0.00; Ti 1.99 0.53 2.21; Ti 0.53 -2.00 2.20; Ti 2.00 0.53 -2.22; Ti 0.53 -2.00 -2.22; N 0.52 -0.31 3.41; N 0.52 -0.31 -3.42"}, "path": {"about": "Energies here are r²SCAN's with the quicker settings, over form A, which is the lowest with the final ones. These hops can be repeated without end, and each round advances the guest by 2.58 Å along [2 1 0] on average.", "forms": {"A": {"energy, eV": 0.0, "form": "The guest is on a site of Al, 0.09 Å from its centre. Empty site: Al (3.1 Å from the guest)."}}, "hops": [{"from": "A", "to": "A", "in which": "the guest moves 3.16 Å", "top, eV": 0.99}, {"from": "A", "to": "A", "in which": "an atom of Al moves 2.93 Å", "top, eV": 0.9}, {"from": "A", "to": "A", "in which": "an atom of Al moves 2.57 Å", "top, eV": 0.34}]}, "run_times": ["r²SCAN relaxation of the perfect supercell, in our DFT code (128 atoms): 70 s on 16 vCPUs (AMD EPYC).", "r²SCAN single points at the full cutoff, on the fine mesh with a search for lower electronic states, and on the coarse mesh, in our DFT code, 7 runs (127 to 128 atoms): 36 to 110 s each on one H100.", "single points in PBEsol, RPBE, optB86b-vdW, in our DFT code, 4 runs (127 to 128 atoms): 14 to 69 s each on one H100.", "relaxations of a reference crystal or molecule in each functional, in our DFT code, 10 runs (1 to 8 atoms): 6 to 54 s each on 8 vCPUs (AMD EPYC).", "a search for forms and paths with the learned potential PET-OMat-S 1.0, which only proposes structures (127 atoms): 571 s on 8 vCPUs (AMD EPYC).", "a stretch of the search for the lowest path, which is many r²SCAN relaxations and elastic bands, in our DFT code (127 atoms): 283 s on one H100.", "a search for single sites' forms with the learned potential PET-OMat-S 1.0, which only proposes structures, 2 runs (127 to 128 atoms): 77 to 326 s each on 4 vCPUs (AMD EPYC).", "r²SCAN relaxations of one site, in our DFT code, 2 runs (127 to 128 atoms): 142 to 426 s each on 8 vCPUs (AMD EPYC, AMD EPYC 9755)."]}